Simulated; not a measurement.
{"formula": "Cs3CuZn2F9", "space_group": "C2/m", "property": "Bader charges", "method": {"name": "r²SCAN+U (U = 3 eV on Cu), with Bader's analysis of the density", "program": "our DFT code", "known_error": "In our tests on over 100 crystals, our DFT code's and VASP's mean charges of an element differed by 0.01 e in the median, and by about 0.3 e at most, in perchlorates, where our DFT code's match a calculation with all the electrons."}, "notes": ["A Bader charge is not an oxidation state: in a salt it's usually smaller, and in an alloy it also counts how the atoms share the space.", "Our own script averages the atoms' charges, and gives any maximum of the density on a bond between two like atoms of a non-metal or metalloid to those atoms.", "The remaining notes are on the crystal's structure and ground state.", "In our tests on five chlorides and bromides, the gap in r²SCAN with a U was up to 1.5 eV too narrow. We have tested no fluoride, whose gap may be several eV too narrow.", "r²SCAN+U can choose the wrong magnetic order, or give one to a crystal that really has none.", "With a U, an order of the d orbitals can distort a crystal far more than it really does."], "values": {"mean_charges_e": {"Cs": 0.92, "Cu": 1.43, "Zn": 1.5, "F": -0.8}, "mean_basin_volumes_Å3": {"Cs": 28.7, "Cu": 9.4, "Zn": 9.7, "F": 13.5}}, "structure": {"cell": {"a": 10.787, "b": 5.899, "c": 7.454, "beta": 94.45}, "sites": [["Cs", "2a", 0, 0, 0], ["Cs", "4i", 0.3324, 0, 0.6558], ["Cu", "2c", 0, 0, 0.5], ["Zn", "4i", 0.3463, 0, 0.1476], ["F", "2b", 0, 0.5, 0], ["F", "4e", 0.25, 0.25, 0], ["F", "4i", 0.135, 0, 0.3603], ["F", "8j", 0.0914, 0.2624, 0.6807]], "relaxed_in": "r²SCAN+U (U = 3 eV on Cu)", "starting_structure": "a calculated one from the Alexandria database"}, "ground_state": {"method": "r²SCAN+U", "program": "our DFT code", "energy_above_hull_meV_per_atom": 43, "magnetic_order": "antiferromagnetic"}, "notes_on_the_results": {"notes": ["The remaining notes are on the crystal's structure and ground state.", "The crystal's relaxation began in space group P-3m1 with 15 atoms in the primitive cell, and didn't keep that symmetry."]}, "run_times": {"this_property": ["Our DFT code, r²SCAN+U single point with Bader charges (30 atoms, 90 k-points, spin-polarised): 2.5 min on 16 vCPUs (Intel Xeon)."]}}